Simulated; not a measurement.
{"formula": "Rb2AuI8", "space_group": "C2/m", "property": "electric field gradients and quadrupole couplings", "method": {"name": "r²SCAN+rVV10", "program": "dft", "known_error": "These runs use's own PAW data, which differ from the ground state's."}, "notes": ["The gradients are for atoms at rest. Vzz is the tensor's principal value of largest size. A coupling is the size of eQVzz/h, for the isotope's tabulated quadrupole moment Q (Stone, IAEA, INDC(NDS)-0833, 2021). A site's number counts its element's sites in the structure's order.", "Spin–orbit coupling is left out, which can move the gradients at and beside Au and I. In our tests it moved some heavy elements' by next to nothing, and Bi's in Bi₂Se₃ by over half."], "caution": "Some of these results are doubtful; see the notes after them.", "structure": {"cell": {"a": 18.934, "b": 7.006, "c": 7.453, "beta": 101.16}, "sites": [["Rb", "4i", 0.2752, 0, 0.2387], ["Au", "2a", 0, 0, 0], ["I", "4i", 0.0787, 0, 0.3338], ["I", "4i", 0.1197, 0, 0.8578], ["I", "4i", 0.2921, 0, 0.7455], ["I", "4i", 0.4421, 0, 0.5911]], "relaxed_in": "r²SCAN+rVV10", "starting_structure": "a calculated one from the Alexandria database"}, "values": {"sites": {"Rb": {"Vzz_1e21_V_per_m2": -1.11, "asymmetry": 0.06, "isotope": "87Rb", "quadrupole_coupling_size_MHz": 3.58, "highest_NQR_line_MHz": 1.79}, "Au": {"Vzz_1e21_V_per_m2": 16.4, "asymmetry": 0.08, "Vzz_axis": "along b", "isotope": "197Au", "quadrupole_coupling_size_MHz": 217, "highest_NQR_line_MHz": 109}, "I1": {"Vzz_1e21_V_per_m2": 68.6, "asymmetry": 0.8, "isotope": "127I", "quadrupole_coupling_size_MHz": 1140, "highest_NQR_line_MHz": 312}, "I2": {"Vzz_1e21_V_per_m2": 83.3, "asymmetry": 0.13, "isotope": "127I", "quadrupole_coupling_size_MHz": 1385, "highest_NQR_line_MHz": 414}, "I3": {"Vzz_1e21_V_per_m2": 39.3, "asymmetry": 0.04, "isotope": "127I", "quadrupole_coupling_size_MHz": 653, "highest_NQR_line_MHz": 196}, "I4": {"Vzz_1e21_V_per_m2": 95.3, "asymmetry": 0.53, "isotope": "127I", "quadrupole_coupling_size_MHz": 1585, "highest_NQR_line_MHz": 453}}}, "ground_state": {"method": "r²SCAN+rVV10", "program": "dft", "energy_above_hull_meV_per_atom": 86, "magnetic_order": "none"}, "notes_on_the_results": {"notes": ["By Löwdin's projections in the DFT code, Au's d orbitals hold 9.53 electrons, and dxy + dx²−y² − (dxz + dyz)/2 − dz² is −0.35, with z along the axis of Vzz. These counts move charge from anions to cations, so they compare only between sites with like neighbours, and to about 0.03 electron. A positive imbalance makes Vzz more positive, but uneven p orbitals, which aren't counted, often outweigh it.", "The gradient at Au is less sure than the known error says. Those of linear gold(I) were 11 to 38% too small, and those of square-planar gold(III) up to 1.9 mm/s off, most of all where the measured one is near zero.", "At Rb, I1, I2, I3 and I4, a coarser mesh of k-points may change the gradient by up to a quarter, or by 0.04 × 10²¹ V/m² where it is small.", "Where the asymmetry is near 1, Vzz's sign and axis say little.", "The remaining notes are on the crystal's structure and ground state.", "In our runs, under 1% of the halogen-rich crystals that began from a measured structure were metals without moments. So the real crystal may distort, split its valences or take moments, and have a gap, though HSE06 seldom opened one in such a metal's own structure."]}, "run_times": {"this_property": ["r²SCAN+rVV10 single point with electric field gradients (11 atoms, 420 k-points): 24 s on 16 vCPUs (Intel Xeon).", "r²SCAN+rVV10 single point with electric field gradients on a coarser k-mesh as a check (11 atoms, 216 k-points): 84 s on 4 vCPUs (Intel Xeon).", "r²SCAN+rVV10 single point (11 atoms, 216 k-points): 35 s on 16 vCPUs (Intel Xeon).", "Together these used 21 vCPU-minutes."]}}